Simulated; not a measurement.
{"formula": "GaSe", "space_group": "R3m", "property": "point defect", "of": {"defect": "interstitial H"}, "method": {"name": "HSE06 supercell at one k-point, with the atoms relaxed from where r²SCAN+rVV10 left them after a search in PBEsol, and corrected for its size, with r²SCAN+rVV10's changes of energy in a larger supercell of 128 atoms", "program": "VASP 6.6.1, with our DFT code for the band gap and the permittivities, and pydefect 0.10.1 for the correction", "known_error": "Hydrogen's levels were 0.09 eV from measured ones on average in eight semiconductors; those tests had no larger supercell and no relaxation in the hybrid."}, "notes": ["Charges from +1 to −1 were calculated, in a supercell of 48 atoms whose images lie 11.2 Å apart. There, at one mean-value k-point, away from Γ, VASP relaxed 19 defect structures with PBEsol, and then, with r²SCAN+rVV10, the best at each charge that the defect held. A relaxation stops, often at its first step in the second functional, once it is predicted to gain under 4 meV more in the first or 8 meV in the second, and that gain is counted. One that runs out of steps may have up to 50 meV left. The size correction (after Kumagai and Oba) uses a static permittivity of 6.1 to 10.4 by axis.", "Only its likeliest places were calculated, so a lower one may have been missed. Only the nearest neighbours are listed, so longer bonds may be left out.", "The remaining notes are on the crystal's structure and ground state.", "The gap in r²SCAN+rVV10 is typically 20 to 30% too narrow, by our tests."], "values": {"host_band_gap_eV": 1.83, "stable_charges": [1, -1], "transition_levels": [{"charges": "+1/-1", "above_valence_band_eV": 0.8, "below_conduction_band_eV": 1.03}]}, "structure": {"cell": {"a": 3.755, "c": 24.09}, "sites": [["Ga", "3a", 0, 0, 0], ["Ga", "3a", 0, 0, 0.1009], ["Se", "3a", 0, 0, 0.2853], ["Se", "3a", 0, 0, 0.4823]], "relaxed_in": "r²SCAN+rVV10", "starting_structure": "a calculated one from the Materials Project"}, "ground_state": {"method": "r²SCAN+rVV10", "program": "our DFT code", "energy_above_hull_meV_per_atom": 0, "magnetic_order": "none"}, "notes_on_the_results": {"notes": ["VASP then relaxed the perfect cell and three of the defect's structures in HSE06, on the same lattice but without dispersion forces. The perfect cell's atoms moved by up to 0.02 Å, which gained 0.01 eV, and the defect's structures were given the same moves beforehand. The valence-band top is the perfect cell's highest level, moved by r²SCAN's step from its k-point to the true top. The gap of 1.83 eV is HSE06's by our DFT code on r²SCAN's structure, less the 0.01 eV by which relaxing narrowed it at the cell's k-point.", "With r²SCAN+rVV10, VASP also relaxed the states that are stable or nearly so in a larger supercell, of 128 atoms whose images lie 15.0 Å apart, and corrected them likewise. That changed their energies by +0.01 eV at +1, +0.04 eV at 0 and +0.03 eV at −1. HSE06 wasn't run in that cell, and its energies at those charges are given the same changes.", "As the Fermi level rises through the gap, the defect's charge goes from +1 to −1. (+1/−1) lies 0.80 eV above the valence-band top and 1.03 eV below the conduction-band bottom. It takes more than one electron at once (negative U), and there the charge 0 lies 0.51 eV higher.", "Counting from the valence-band top, the study from r²SCAN+rVV10's energies, in HSE06's gap of 1.84 eV on r²SCAN's structure, has (+1/−1) at 0.71 eV.", "At a charge of +1, it has 2 Ga at 1.69 Å. At a charge of −1, it has 1 Ga at 1.79 Å.", "The defect's own relaxation in HSE06 gained 0.02 eV at +1, 0.03 eV at 0 and 0.02 eV at −1.", "From H₂ gas at 1000 K and 1 bar, whatever else that would form, H⁺ costs 1.11 eV with the Fermi level at the valence-band top."]}, "run_times": {"this_property": ["Our DFT code, r²SCAN single point, 2 runs (4 atoms): 5 s (100 k-points) and 12 s (400 k-points) on 4 vCPUs.", "Our DFT code, r²SCAN single point with band energies, 4 runs (4 atoms): from 7 s (100 k-points, bands at 25 k-points) to 11 s (100 k-points, bands at 80 k-points) on 4 vCPUs, summing to 36 s.", "Our DFT code, HSE06 single point with band energies (4 atoms, 196 k-points, bands at 2 k-points): 23 s on 16 vCPUs (AMD EPYC).", "Our DFT code, r²SCAN DFPT Γ-point phonons, permittivity and Born charges with their ground state (4 atoms, 256 k-points, 864-point k-mesh for the density and further k-points of its own for the field's response): 31 s on 16 vCPUs (AMD EPYC).", "pydefect, finite-size charge corrections, 23 runs: 2 to 3 s each on 4 vCPUs, summing to 53 s.", "Its runs, timed or not, include those on the perfect crystal, and the semilocal search for the defect's structures."]}}